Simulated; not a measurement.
{"material": "amorphous In₂O₃", "defect": "Eu in place of In", "method": "These results are calculated by density functional theory, in the hybrid HSE06 unless a key names another functional. The film is modelled by 6 periodic cells, with no surface, which were chosen from 8 for a low energy and a wide gap. First the learned potential PET-MAD-S 1.6 quenched them from the melt at about 60 K/ps, with springs to keep hot anions from pairing. r²SCAN then aged each by keeping whichever of over 100 local disturbances lowered it, and r²SCAN+rVV10 relaxed it to zero stress. Plain r²SCAN then relaxed its atoms once more. Each site is a random In atom of a cell. The film only relaxes about the defect, and isn't melted or annealed with it, so an impurity that was there during growth may be bonded otherwise. Our plane-wave PAW DFT code relaxed each charge at fixed volume and spin, first in r²SCAN (500 eV) from distorted starts and from the neighbouring charges' structures, and then in HSE06 (450 eV) from the best of those, at the k-point (¼, ¼, ¼), with Γ too for the band edges. Spin–orbit coupling and zero-point motion are left out. Charged cells have Kumagai and Oba's correction, and vertical levels that of Gake et al., both in our own code, with the film's dielectric constants from perturbation theory in r²SCAN, at Γ in one to three of its cells.", "known_error": "In our tests, mostly on vacancies, H and main-group guests in oxides and nitrides, a site's thermodynamic level in HSE06 moved by 0.05 eV in VASP at the same structures (root mean square), by 0.2 in a cell four times as large, and by 0.2 with 60% more starts, which moved a mean of six sites by 0.1. Most hardly moved, and a few by 1 eV or more. Those starts moved HSE06's vertical levels by 0.4 eV, and formation energies in both HSE06 and r²SCAN by 0.2, apart from two sites in Si₃N₄. Where we compared them, HSE06's gaps of such cells lay from about 1.5 eV under measured ones (SiO₂ and AlN) to about 1 over (Nb₂O₅), so whether a level near an edge is in a real film's gap isn't settled.", "check_against_measurements": "In HSE06, eleven vertical levels in amorphous oxides were 0.9 eV from measured absorption, photoemission and detrapping energies (root mean square), which misses our bar of 0.6, though an absorption also has the attraction that these leave out. The error in a change was 1.2 eV, against 2.1 for predicting none. HSE06's thermodynamic levels in two silicate glasses failed against redox potentials in melts: under 80% of pairs were in order, and changes were worse than predicting none. A melt compensates each charge and these cells don't, and the errors follow the defect's charge, by about 1 eV for each unit.", "warnings": ["Where a relaxed state has an unpaired hole on the film's anions, its spin was only tried parallel to the 4f shell's."], "definitions": "A level is the Fermi level at which two relaxed charges are equal in energy, whatever barrier lies between them. A vertical level keeps the atoms of its first charge, and has no attraction between electron and hole. Each method's edges are its own highest filled and lowest empty levels of the same cell with nothing added. They can be tail states, and they and the film's own traps can lie on the miscoordinated atoms that a fast quench leaves. U is the level at which a charge gains an electron less that at which it loses one. It is given only at sites where every carrier is on or beside the defect, and the spin on the Eu changes in both steps with no bond between anions made or broken, so its mean needn't be the difference of the mean levels. A carrier counts as spread if under about half of it lies in a sphere of 15 atoms' volume. So small a cell can't hold a shallow, hydrogen-like state. A state with no unpaired electron is spin-restricted. Each method has its own state of each charge, which is the lowest that it found, except that one with a spread carrier has to be 0.7 eV lower to count, and one with a carrier trapped elsewhere 0.5 eV. Charges that weren't tried can be lower, as the film itself can trap further carriers. A bond is any contact within 0.45 Å of the covalent radii's sum that no third atom bridges at over 80°. Formation energies have the Fermi level at the method's own valence edge, and exchange atoms with distorted bcc Eu and tetragonal In. They leave out what the glass itself gained, where undoing the defect shows a gain. If the Eu held all the change, its formal valence would be the charge plus 3. An atom's spin or share is that in its Voronoi cell.", "charges_tried": ["+1", "0", "−1"], "site": "6 of 6", "place_angstrom": [1.99, 6.27, 1.59], "bonds_of_the_In_that_was_there_in_r2scan": "O at 2.07, O at 2.08, O at 2.13, O at 2.21, O at 2.29 Å", "the_host_cells_atoms_by_number_of_bonds_in_r2scan": {"In": {"4": 2, "5": 14, "6": 26}, "O": {"3": 18, "4": 45}}, "structure_before_relaxing_made_from_the_r2scan_host": {"lattice_angstrom": [[11.259, -0.035, -0.654], [-0.027, 11.028, 0.091], [-0.638, 0.089, 11.024]], "positions_angstrom": {"In1": [0.72, 10.88, 9.2], "In2": [7.15, 8.45, 10.65], "In3": [4.49, 6.58, 10.65], "In4": [0.12, 1.04, 3.7], "In5": [6.17, 4.48, 4.5], "In6": [6.63, -0.08, 4.91], "In7": [7.61, 6.42, 7.94], "In8": [10.41, 7.83, 2.29], "In9": [1.18, 4.99, 9.66], "In10": [8.27, 10.17, 2.39], "In11": [10.81, 8.02, 9.07], "In12": [3.63, 9.6, 10.62], "In13": [7.71, 7.74, 4.87], "In14": [8.23, 2.53, 2.06], "In15": [1.79, 7.67, 4.61], "In16": [2.97, 4.67, 5.1], "In17": [6.49, 0.82, 10.46], "In18": [0.87, 2.53, 6.79], "In19": [9.32, 2.75, 8.66], "In20": [5.06, 8.12, 2.64], "In21": [4.71, 7.29, 5.83], "In22": [-0.7, 5.95, 6.53], "In23": [1.87, 10.05, 2.02], "In24": [1.62, 2.41, 0.79], "In25": [3.01, 10.61, 6.04], "In26": [4.08, 4.63, 8.11], "In27": [4.63, 3.55, 1.15], "In28": [5.5, 9.62, 8.06], "In29": [9.04, 2.07, 5.19], "In30": [2.17, 7.76, 7.84], "In31": [10.31, 10.77, -0.1], "In32": [6.56, 4.09, 10.12], "In33": [7.63, 5.96, 1.83], "In34": [10.71, 9.65, 5.24], "In35": [3.25, 1.99, 3.69], "In36": [8.71, 10.1, 7.73], "In37": [10.16, 5.12, -0.29], "In38": [6.27, 1.98, 7.12], "In39": [0.11, 4.35, 3.65], "In40": [3.28, 1.84, 8.97], "In41": [5.28, 0.47, 1.94], "O42": [10.8, 5.76, 1.65], "O43": [1.98, 3.65, 8.28], "O44": [2.46, 2.71, 5.44], "O45": [6.4, 7.57, 1.16], "O46": [0.03, 9.66, 11.04], "O47": [4.36, 3.42, 9.99], "O48": [8.71, 8.06, 8.79], "O49": [2.01, 0.73, 7.52], "O50": [0.33, 6.61, 8.25], "O51": [1.97, 5.71, 3.6], "O52": [1.72, 1.25, 10.27], "O53": [8.78, 3.69, 0.42], "O54": [10.75, 9.52, 7.48], "O55": [9.86, 0.67, 8.89], "O56": [3.73, 7.26, 1.06], "O57": [8.85, 0.79, 0.81], "O58": [7.88, 0.71, 6.55], "O59": [6.47, 7.98, 6.83], "O60": [3.58, 1.78, 1.6], "O61": [7.17, 2.28, 9.05], "O62": [5.83, 5.66, 8.89], "O63": [2.01, 9.12, 9.42], "O64": [6.0, 6.63, 4.13], "O65": [10.35, 10.03, 3.13], "O66": [0.6, 0.63, 1.64], "O67": [1.29, 2.82, 2.88], "O68": [7.2, 10.22, 9.25], "O69": [0.07, 6.41, 10.91], "O70": [4.99, 0.82, 3.92], "O71": [8.54, 7.45, 2.99], "O72": [7.96, 0.91, 3.56], "O73": [4.39, 3.87, 3.46], "O74": [1.46, 9.16, 6.14], "O75": [-1.11, 3.02, 7.43], "O76": [10.92, 0.86, 5.14], "O77": [4.58, 0.19, 9.49], "O78": [11.7, 4.45, 5.03], "O79": [3.84, 8.84, 7.1], "O80": [8.66, 9.43, 5.66], "O81": [3.89, 9.91, 1.58], "O82": [-0.4, 3.61, 10.58], "O83": [6.63, 9.36, 3.66], "O84": [3.76, 8.4, 4.26], "O85": [5.19, 0.07, 6.49], "O86": [10.0, 2.68, 3.29], "O87": [10.95, 7.44, 4.43], "O88": [6.58, 10.27, 0.96], "O89": [7.65, 4.31, 3.07], "O90": [8.5, 6.41, -0.04], "O91": [9.36, 9.09, 0.81], "O92": [2.63, 6.5, 6.2], "O93": [7.21, 3.11, 5.65], "O94": [1.22, 8.18, 2.58], "O95": [2.67, 4.4, 0.62], "O96": [8.54, 6.17, 6.06], "O97": [4.43, 2.69, 7.41], "O98": [2.13, 0.1, 3.97], "O99": [5.13, 8.39, 9.74], "O100": [6.36, 2.08, 1.05], "O101": [3.0, 6.17, 9.16], "O102": [8.54, 4.75, 8.85], "O103": [4.83, 5.14, 6.11], "O104": [6.05, 4.98, 0.72], "Eu105": [1.99, 6.27, 1.59]}}, "gap_in_hse06_ev": 1.91, "gap_in_r2scan_ev": 0.88, "levels": [{"charges": "+1/0", "above_valence_edge_in_hse06_ev": 0.72, "below_conduction_edge_in_hse06_ev": 1.19, "above_valence_edge_in_r2scan_ev": 0.06, "notes_on_hse06": ["Here a carrier lies mainly on the film's atoms beyond the defect's first neighbours at charge +1, in a trap that the film has anyway or that the defect made."]}, {"charges": "0/−1", "above_valence_edge_in_hse06_ev": null, "below_conduction_edge_in_hse06_ev": null, "notes_on_hse06": ["Here there is no value, as a carrier is spread over the cell at charge −1."]}], "states_in_hse06": [{"charge": "+1", "unpaired_electrons": 7, "carriers": "some trapped elsewhere in the film", "lowest_of_the_charges_tried_at_fermi_levels": "below 0.72 eV", "formation_energy_in_r2scan_ev": -3.01, "correction_included_in_hse06_ev": 0.24, "bonds_of_the_added_Eu": "O at 2.20, O at 2.22, O at 2.25, O at 2.37, O at 2.37, O at 2.57 Å", "atoms_with_most_spin": [{"atom": "Eu105", "spin": 6.01}, {"atom": "O47", "spin": 0.56, "from_the_added_atom_angstrom": 5.2, "bonds": "In at 2.18, In at 2.24, In at 2.27 Å"}, {"atom": "O97", "spin": 0.42, "from_the_added_atom_angstrom": 7.0, "bonds": "In at 2.02, In at 2.11, In at 2.12 Å"}], "other_minima": [{"uncorrected_energy_over_this_in_hse06_ev": 0.53, "unpaired_electrons": 7}], "unpaired_electrons_tried_in_either_method": [7], "starts": {"HSE06": 4, "r²SCAN": 16}, "largest_force_ev_per_angstrom": 0.048, "relaxed_positions_of_atoms_that_moved_over_0.15_angstrom": {"In23": [1.99, 10.12, 2.29], "In27": [4.66, 3.58, 1.34], "O46": [-0.06, 9.56, 10.95], "O47": [4.52, 3.33, 9.77], "O56": [3.82, 7.45, 0.89], "O69": [0.0, 6.35, 10.77], "O71": [8.61, 7.18, 3.04], "O89": [7.45, 4.24, 2.99], "O97": [4.51, 2.69, 7.62], "O104": [5.99, 4.91, 0.57]}}, {"charge": "0", "unpaired_electrons": 6, "carriers": "on or beside the defect", "lowest_of_the_charges_tried_at_fermi_levels": "above 0.72 eV", "formation_energy_in_r2scan_ev": -2.95, "bonds_of_the_added_Eu": "O at 2.21, O at 2.23, O at 2.26, O at 2.33, O at 2.38, O at 2.57 Å", "atoms_with_most_spin": [{"atom": "Eu105", "spin": 6.01}], "unpaired_electrons_tried_in_either_method": [6], "starts": {"HSE06": 1, "r²SCAN": 10}, "largest_force_ev_per_angstrom": 0.032, "relaxed_positions_of_atoms_that_moved_over_0.15_angstrom": {"In23": [2.03, 10.12, 2.32], "O46": [-0.05, 9.56, 10.93], "O56": [3.82, 7.44, 0.89], "O69": [-0.02, 6.35, 10.78], "O71": [8.59, 7.29, 3.05]}}, {"charge": "−1", "unpaired_electrons": 7, "carriers": "some spread over the cell", "bonds_of_the_added_Eu": "O at 2.21, O at 2.23, O at 2.27, O at 2.34, O at 2.38, O at 2.58 Å", "atoms_with_most_spin": [{"atom": "Eu105", "spin": 6.08}], "unpaired_electrons_tried_in_either_method": [7], "starts": {"HSE06": 2, "r²SCAN": 11}, "largest_force_ev_per_angstrom": 0.04, "relaxed_positions_of_atoms_that_moved_over_0.15_angstrom": {"In23": [2.02, 10.12, 2.3], "O46": [-0.04, 9.56, 10.93], "O56": [3.83, 7.44, 0.89], "O69": [-0.02, 6.35, 10.78], "O71": [8.6, 7.28, 3.06]}}]}